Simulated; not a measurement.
{"formula": "Ba2La2Sb2O", "space_group": "I4/mmm", "property": "relaxed structure and formation energy", "method": {"name": "r²SCAN+rVV10", "program": "dft", "known_error": "On compounds with a large volume per atom in our tests, it missed measured formation enthalpies by 0.06 eV per atom and volumes by 1.7% on average. Its competing phases and elements may have used one too. Put on one zero, their energies agreed within 0.13 meV per atom in nine of ten, but about one magnetic run in fifty ended in another state."}, "notes": ["A learned potential took the relaxation's first steps, and DFT finished it. No distortion of lower symmetry was looked for, except any that an order of spins or orbitals brings, so the crystal may be unstable against one.", "The values with spin–orbit coupling rest on a further run, with no atom moved and the spins started along c. All the others leave it out.", "The hull is built from a list of measured and predicted phases of these elements, in the same method. Most of those were relaxed by a learned potential and then loosely by DFT, which in a few left the potential's cell as it was.", "The states at the Fermi level are averaged over about 0.1 eV.", "The formation energy is relative to bcc Ba, double hcp La, rhombohedral Sb and O₂ molecules.", "Our list of phases has no other structure of this formula, so none was compared."], "caution": "Some of these results are doubtful; see the notes after them.", "structure": {"cell": {"a": 4.927, "c": 18.624}, "sites": [["Ba", "4e", 0, 0, 0.1758], ["La", "4c", 0, 0.5, 0], ["Sb", "4e", 0, 0, 0.3712], ["O", "2a", 0, 0, 0]], "relaxed_in": "r²SCAN+rVV10", "before_relaxation": {"source": "a guess, made by putting other elements into another crystal's structure, and relaxing or resizing it with learned potentials", "space_group": "I4/mmm", "cell": {"a": 4.988, "c": 18.305}, "sites": [["Ba", "4e", 0, 0, 0.1735], ["La", "4c", 0, 0.5, 0], ["Sb", "4e", 0, 0, 0.3721], ["O", "2a", 0, 0, 0]]}}, "values": {"formation_energy_eV_per_atom": -1.824, "energy_above_hull_meV_per_atom": 18, "cohesive_energy_eV_per_atom": 4.87, "band_gap_eV": 0.0, "states_at_fermi_level_per_eV_per_atom": 0.68, "unenhanced_sommerfeld_coefficient_mJ_per_K2_per_mol_of_atoms": 1.6, "density_g_per_cm3": 5.96, "volume_Å3_per_atom": 32.29, "magnetic_order": "ferromagnetic", "kind_of_order_is_decided_in_this_method": false, "net_moment_μB_per_formula_unit": 0.47, "formation_energy_with_spin_orbit_eV_per_atom": -1.825, "band_gap_with_spin_orbit_eV": 0.0, "states_at_fermi_level_with_spin_orbit_per_eV_per_atom": 0.68, "dimensions_of_bonding": 3, "is_polar": false, "nearest_neighbours_Å": {"La–O": 2.46, "Ba–O": 3.27, "La–Sb": 3.44}, "neighbours": {"Ba": "1 O at 3.27 Å and 5 Sb (4 at 3.59 and 1 at 3.64 Å)", "La": "2 O at 2.46 Å (180° apart), 4 Sb at 3.44 Å and 4 La at 3.48 Å", "Sb": "4 La at 3.44 Å and 5 Ba (4 at 3.59 and 1 at 3.64 Å)", "O": "4 La at 2.46 Å and 2 Ba at 3.27 Å"}, "lowest_mixture_of_other_formulas": [{"formula": "Ba5Sb3", "space_group": "P6_3/mcm", "share_of_atoms": 0.457, "formation_energy_eV_per_atom": -1.262, "structure_is_from": "the Materials Project"}, {"formula": "La9Sb5O5", "space_group": "P4/n", "share_of_atoms": 0.271, "formation_energy_eV_per_atom": -2.494, "structure_is_from": "the Materials Project"}, {"formula": "LaO", "space_group": "Fm-3m", "share_of_atoms": 0.143, "formation_energy_eV_per_atom": -3.13, "structure_is_from": "the Materials Project"}, {"formula": "La2Sb", "space_group": "I4/mmm", "share_of_atoms": 0.129, "formation_energy_eV_per_atom": -1.091, "structure_is_from": "the Materials Project"}], "energy_above_that_mixture_meV_per_atom": 18}, "notes_on_the_results": {"notes": ["Its moments are too faint for the states to be ranked, so the kind of order isn't decided.", "The relaxed crystal is itself among the listed phases, one built by analogy with a form of Ba₂Ca₂Sb₂O.", "DFT often gives a metal weak moments that the real one lacks, so this one's may not be real."]}, "run_times": {"relaxation_and_ground_state": ["The learned potential PET-MAD, first guess at the structure, which DFT may not use (7 atoms): 11 s on 4 vCPUs (AMD EPYC).", "r²SCAN+rVV10 single point, 6 runs (7 atoms): from 7 s (147 k-points, light settings) to 44 s (147 k-points, spin-polarised, light settings) on 4 vCPUs (AMD EPYC), summing to 1.8 min.", "r²SCAN+rVV10 single point, 3 runs (spin-polarised): from 8 s (14 atoms, 72 k-points, light settings) to 15 s (7 atoms, 392 k-points) on 16 vCPUs (AMD EPYC), summing to 37 s.", "r²SCAN+rVV10 relaxation (7 atoms, 243 k-points, spin-polarised, 6 steps): 20 s on 16 vCPUs (AMD EPYC).", "r²SCAN+rVV10 single point with band energies (7 atoms, 392 k-points, bands at 127 k-points, spin-polarised): 24 s on 16 vCPUs (AMD EPYC).", "r²SCAN+rVV10 single point with density of states (7 atoms, 147 k-points, 1,176-point k-mesh for the density of states, spin-polarised): 16 s on 16 vCPUs (AMD EPYC).", "r²SCAN+rVV10+SOC single point with density of states (7 atoms, 147 k-points, 1,176-point k-mesh for the density of states): 2.2 min on 16 vCPUs (AMD EPYC).", "Together these used 69 vCPU-minutes."]}}